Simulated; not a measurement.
{"formula": "Ti3Si", "space_group": "P4_2/n", "property": "core-level shift in X-ray photoemission", "of": {"line": "Ti 2p", "reference": "titanium, in space group 194"}, "method": {"name": "r²SCAN without spin–orbit coupling, with a core electron lifted to the Fermi level on one atom in a supercell of 64 atoms, and the valence electrons relaxed (ΔSCF). Our own script subtracts the reference crystal's result", "program": "VASP 6.6.1", "known_error": "Our only tests on magnets were ten lines of Fe, Co, Ni, NiO, Co₃Sn₂S₂, CuBi₂O₄ and VN (to which r²SCAN gives moments), of which divalent Cu's lay 1.5 eV below the measured one, and the others from 0.7 below to 0.4 above, while in ionic oxides without moments most lines were about 1 eV too high."}, "notes": ["The sites of Ti are numbered as the structure lists them, and a value without a site is the mean over its atoms.", "A positive shift is a higher binding energy than the reference's. The initial-state part is from the level's depth in the ground state, and the screening part is positive where the hole is screened less well than in the reference. Satellites, vibrations and surfaces are left out.", "The level's depth is from the crystal's own cell, and the screening part from two runs of the supercell with the same settings, with the hole and without. There the hole's atom is a species of its own, and the others may have softer PAW files.", "The reference was calculated at its measured structure.", "The remaining notes are on the crystal's structure and ground state.", "r²SCAN can give a metal moments that are too large, or that the real one lacks, and can choose the wrong order."], "values": {"binding_energy_from_the_fermi_level_eV": 453.46, "binding_energy_shift_eV": -0.34, "initial_state_part_eV": -0.25, "screening_part_eV": -0.09, "binding_energy_from_the_fermi_level_by_site_eV": {"Ti1": 453.33, "Ti2": 453.72, "Ti3": 453.32}, "binding_energy_shift_by_site_eV": {"Ti1": -0.47, "Ti2": -0.08, "Ti3": -0.48}, "initial_state_part_by_site_eV": {"Ti1": -0.38, "Ti2": -0.1, "Ti3": -0.27}, "screening_part_by_site_eV": {"Ti1": -0.09, "Ti2": 0.02, "Ti3": -0.2}, "counted_from": "the Fermi level", "reference_counted_from": "the Fermi level"}, "structure": {"origin_choice": 2, "cell": {"a": 10.14, "c": 5.095}, "sites": [["Ti", "8g", 0.0334, 0.5704, 0.2464], ["Ti", "8g", 0.1068, 0.2203, 0.0289], ["Ti", "8g", 0.1414, 0.6677, 0.7167], ["Si", "8g", 0.0456, 0.2063, 0.536]], "relaxed_in": "r²SCAN", "starting_structure": "a calculated one from the Materials Project"}, "ground_state": {"method": "r²SCAN", "program": "our DFT code", "energy_above_hull_meV_per_atom": 8, "magnetic_order": "antiferromagnetic"}, "notes_on_the_results": {"notes": ["The spins were started in the crystal's antiferromagnetic order. The reference, titanium, is calculated with no moments allowed, so any shift includes what the moments themselves do. The calculated moment on Ti, if it is real, would split the line into a multiplet. That is left out, since the level is averaged over both spins, so a spectrum's tallest peak may lie elsewhere. The hole changes its atom's valence moment from 0.4 to 1.8 μB at Ti1 and from 0.6 to 2.0 μB at Ti3. A real line then has satellites, and this is the energy of its best screened part."]}, "run_times": {"this_property": ["VASP, r²SCAN ground state with its core levels, 2 runs: 37 s (2 atoms, 6,776 k-points) and 58 min (32 atoms, 180 k-points, spin-polarised) on 16 vCPUs (AMD EPYC).", "VASP, r²SCAN ΔSCF core-level binding energy from a ground state and a core-hole run, 4 runs: from 8.3 min (36 atoms, 4×4×4 k-mesh) to 2.3 h (64 atoms, 3×3×3 k-mesh, spin-polarised) on 16 vCPUs (AMD EPYC), summing to 5.3 h.", "Together these used 101 vCPU-hours.", "Its runs, timed or not, include those on its reference."]}}